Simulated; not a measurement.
{"formula": "Sr6PdP2N", "space_group": "P2_1/c", "property": "electric field gradients and quadrupole couplings", "method": {"name": "r²SCAN+rVV10", "program": "dft", "known_error": "In our tests on 74 crystals, none a known magnet or with a U, 83 quadrupole couplings lay typically 10% from the measured ones, but small ones can be far off, and in four salts with nearly degenerate d orbitals Fe's Mössbauer splittings were mostly 1.6 to 3 times too large."}, "notes": ["The gradients are for atoms at rest. Vzz is the tensor's principal value of largest size. A coupling is the size of eQVzz/h, for the isotope's tabulated quadrupole moment Q (Stone, IAEA, INDC(NDS)-0833, 2021). A site's number counts its element's sites in the structure's order.", "The gradients are those of the magnetic state, whose order, uneven filling of the orbitals or slight distortion can give a site a gradient or an asymmetry that the structure's symmetry forbids. Where it makes a site's atoms differ, the largest is given. An NQR line leaves out the hyperfine field of that order, which would split it.", "The remaining notes are on the crystal's structure and ground state.", "r²SCAN+rVV10 can choose the wrong magnetic order, or give one to a crystal that really has none."], "caution": "Some of these results are doubtful; see the notes after them.", "values": {"sites": {"Sr1": {"Vzz_1e21_V_per_m2": -8.76, "asymmetry": 0.32, "isotope": "87Sr", "quadrupole_coupling_size_MHz": 64.6, "highest_NQR_line_MHz": 10.7}, "Sr2": {"Vzz_1e21_V_per_m2": -8.97, "asymmetry": 0.19, "isotope": "87Sr", "quadrupole_coupling_size_MHz": 66.2, "highest_NQR_line_MHz": 11.0}, "Sr3": {"Vzz_1e21_V_per_m2": 8.69, "asymmetry": 0.46, "isotope": "87Sr", "quadrupole_coupling_size_MHz": 64.1, "highest_NQR_line_MHz": 10.5}, "Pd": {"Vzz_1e21_V_per_m2": null}, "P": {"Vzz_1e21_V_per_m2": 2.03, "asymmetry": 0.92}, "N": {"Vzz_1e21_V_per_m2": 1.42, "asymmetry": 0.95, "Vzz_axis": "at 64° to its shortest bond (to Sr)", "isotope": "14N", "quadrupole_coupling_size_MHz": 0.703, "highest_NQR_line_MHz": 0.695}}}, "structure": {"cell": {"a": 7.138, "b": 7.839, "c": 12.368, "beta": 123.81}, "sites": [["Sr", "4e", 0.1381, 0.1709, 0.4353], ["Sr", "4e", 0.2659, 0.7076, 0.4306], ["Sr", "4e", 0.4079, 0.0555, 0.2693], ["Pd", "2a", 0, 0, 0], ["P", "4e", 0.2097, 0.0925, 0.7477], ["N", "2d", 0.5, 0, 0.5]], "relaxed_in": "r²SCAN+rVV10", "starting_structure": "a calculated one from the Alexandria database"}, "ground_state": {"method": "r²SCAN+rVV10", "program": "dft", "energy_above_hull_meV_per_atom": 92, "magnetic_order": "ferromagnetic", "kind_of_order_is_decided_in_this_method": false}, "notes_on_the_results": {"notes": ["In 10²¹ V/m², Vzz comes out as −7.86 (asymmetry 0.45) at Pd. That isn't given as a value, since it's what is left of large parts that cancel, on which our codes have disagreed.", "By Löwdin's projections, N's p orbital along the axis of Vzz holds 1.37 electrons, and the two across it 1.42 each on average. These counts move charge from anions to cations, so they compare only between sites with like neighbours, and to about 0.03 electron. In our tests an imbalance of under 0.2 electron followed the gradient poorly.", "Where the asymmetry is near 1, Vzz's sign and axis say little.", "The remaining notes are on the crystal's structure and ground state.", "The magnetic order is undecided, since a rougher run with opposed spins, which are slight within the atomic spheres, ended near or below parallel spins and wasn't followed up.", "In r²SCAN+rVV10, a gap as narrow as this crystal's is often half the real one, or less."]}, "run_times": {"this_property": ["r²SCAN+rVV10 single point with electric field gradients (20 atoms, 72 k-points, spin-polarised): 27 s on 16 vCPUs (AMD EPYC).", "r²SCAN+rVV10 single point (20 atoms, 72 k-points, spin-polarised): 1.8 min on 16 vCPUs (Intel Xeon).", "Together these used 36 vCPU-minutes."]}}